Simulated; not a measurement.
{"formula": "Ba3ThSe7", "space_group": "Imm2", "property": "relaxed structure and ground state", "method": {"name": "vdW-DF-cx", "program": "VASP 6.6.1", "in_general": "The crystal is relaxed with density functional theory in VASP, a plane-wave PAW code, using vdW-DF-cx, a nonlocal van der Waals functional, with spin. DFT starts from a learned potential's guess (PET-MAD or PET-OMat) where that lies near the starting structure, and from the starting structure too where the guess goes far. A few collinear magnetic orders are tried wherever a moment survives, and the relaxation keeps the starting symmetry unless such an order lowers it. All this is at 0 K, for perfectly ordered crystals, without zero-point energy, spin–orbit coupling or a Hubbard U. VASP gives the energies, forces and stresses, and our own optimiser moves the atoms and the cell, with the stress corrected for the finite cutoff."}, "notes": ["Thorium has no stable isotope, so this crystal is radioactive."], "structure": {"cell": {"a": 5.783, "b": 12.384, "c": 9.457}, "sites": [["Ba", "2a", 0, 0, 0], ["Ba", "4d", 0, 0.2608, 0.2889], ["Th", "2b", 0, 0.5, 0.9054], ["Se", "2a", 0, 0, 0.3496], ["Se", "4c", 0.2911, 0, 0.6969], ["Se", "4d", 0, 0.2652, 0.9453], ["Se", "4d", 0, 0.4026, 0.6102]], "relaxed_in": "vdW-DF-cx", "starting_structure": "a calculated one from the Materials Project", "before_relaxation": {"space_group": "Imm2", "cell": {"a": 5.867, "b": 12.618, "c": 9.625}, "sites": [["Ba", "2a", 0, 0, 0], ["Ba", "4d", 0, 0.2606, 0.2925], ["Th", "2b", 0, 0.5, 0.9085], ["Se", "2a", 0, 0, 0.35], ["Se", "4c", 0.2969, 0, 0.6985], ["Se", "4d", 0, 0.268, 0.9487], ["Se", "4d", 0, 0.4057, 0.614]]}}, "values": {"volume_Å3_per_atom": 30.78, "density_g_per_cm3": 5.87, "formation_energy_eV_per_atom": -1.693, "band_gap_eV": 0.73, "least_direct_gap_eV": 0.75, "magnetic_order": "none"}, "notes_on_the_results": {"notes": ["Relaxed Ba₃ThSe₇: space group Imm2, 11 atoms in the primitive cell, 30.78 Å³ per atom, 5.87 g/cm³", "Neighbours: Ba1 has 9 Se (4 at 3.30, 1 at 3.31 and 4 at 3.32 Å). Ba2 has 9 Se at 3.25 to 3.91 Å. Th has 8 Se at 2.93 to 3.04 Å. Se1 has 2 Th at 2.94 Å (159° apart) and 3 Ba (2 at 3.28 and 1 at 3.31 Å). Se2 has 1 Se at 2.42 Å, 1 Th at 3.01 Å and 3 Ba at 3.32 Å. Se3 has 1 Th at 2.93 Å and 4 Ba (1 at 3.25, 2 at 3.26 and 1 at 3.32 Å). Se4 has 1 Se at 2.41 Å, 1 Th at 3.04 Å and 5 Ba (2 at 3.30, 1 at 3.51 and 2 at 3.91 Å).", "Formation energy: −1.693 eV per atom, from bcc Ba (space group Im-3m), fcc Th (space group Fm-3m) and trigonal Se (space group P3_121).", "Magnetism: no moments survive from a start with parallel spins.", "Band gap (vdW-DF-cx): 0.73 eV, indirect, from a point near k = (0.54, 0, 0) to the zone-boundary point k = (0.5, 0.5, 0). At their nearest, the two edges' k-points lie 0.26 Å⁻¹ apart. The least direct gap is 0.75 eV, at a point near k = (0.5, 0.06, 0). Here k is in the reciprocal axes of the conventional cell."]}, "run_times": {"this_calculation": ["VASP, vdW-DF-cx single point, 2 runs (11 atoms): 74 s (3×3×3 k-mesh, spin-polarised, light settings) and 85 s (72 k-points) on 16 vCPUs.", "The learned potential PET-OMat, finite-difference Hessian to precondition DFT's relaxation, 2 runs (11 atoms): 11 to 12 s each on 4 vCPUs (Intel Xeon).", "VASP, vdW-DF-cx relaxation, 2 runs (11 atoms): 2.5 min (3×3×3 k-mesh, 4 steps) and 4.1 min (72 k-points, 3 steps) on 16 vCPUs.", "VASP, vdW-DF-cx single point with band energies (11 atoms, 72 k-points, bands at 132 k-points): 3.5 min on 16 vCPUs (Intel Xeon).", "Together these used 3.4 vCPU-hours."]}}